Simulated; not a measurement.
{"formula": "MgNi2(SeO3)2Cl2", "space_group": "C2/m", "property": "refractive index and optical absorption", "method": {"name": "r²SCAN+U by independent particles, moved to HSE06's gap, without excitons, local fields, phonons or spin–orbit coupling", "program": "dft", "known_error": "We have no test on magnets, and in our tests on 54 other crystals with direct gaps over 1.2 eV, it missed the refractive index measured below the gap by 3% on average."}, "notes": ["In a magnet one shift for all transitions is crude, and those within an ion's own shell, which colour many such crystals, are missing.", "The onsets share the error of HSE06's gap. In our tests on 44 magnetic insulators of 3d metals, HSE06 missed the measured gap, mostly an edge of absorption, by 0.7 eV on average, and was usually too wide.", "The remaining notes are on the crystal's structure and ground state.", "In our tests on oxides of divalent Mn or Ni, the gap in r²SCAN with a U was mostly too narrow, by up to 1.8 eV.", "r²SCAN+U can choose the wrong magnetic order, or give one to a crystal that really has none."], "values": {"refractive_index_at_long_wavelengths": 1.9, "electronic_permittivity": 3.62, "refractive_index_at_589_nm": 1.94, "refractive_index_at_589_nm_by_polarisation": {"at 13° from c": 1.9, "along b": 1.92, "at 15° from a": 2.0}, "birefringence_at_long_wavelengths": 0.097, "birefringence_at_589_nm": 0.104, "abbe_number": 33, "onset_of_direct_absorption_at_1_per_μm_eV": 4.74, "onset_above_band_gap_eV": 0.13, "onset_of_direct_absorption_at_10_per_μm_eV": 5.05, "direct_absorption_at_589_nm_per_μm": 0, "efficiency_of_an_ideal_solar_cell_0.5_μm_thick_by_direct_absorption_percent": 0.0}, "structure": {"cell": {"a": 9.313, "b": 6.46, "c": 7.03, "beta": 117.41}, "sites": [["Mg", "2a", 0, 0, 0], ["Ni", "4i", 0.4694, 0, 0.2147], ["Se", "4i", 0.1444, 0, 0.7244], ["Cl", "4i", 0.3011, 0, 0.3868], ["O", "4i", 0.3475, 0, 0.8835], ["O", "8j", 0.0714, 0.1879, 0.8312]], "relaxed_in": "r²SCAN+U (U = 2.4 eV on Ni)", "starting_structure": "a calculated one from the Open Quantum Materials Database"}, "ground_state": {"method": "r²SCAN+U", "program": "dft", "energy_above_hull_meV_per_atom": 66, "magnetic_order": "antiferromagnetic"}, "notes_on_the_results": {"notes": ["Every transition is moved up by 1.11 eV, which makes the least direct gap 4.69 eV, as in HSE06. The band gap in HSE06 is 4.61 eV, and without phonons nothing is absorbed between the two.", "The transition across r²SCAN+U's least direct gap is weak: its Kane energy 2|p|²/m is 0.03 eV, as a mean over polarisations. The first transition at that point whose mean Kane energy is 1 eV or more lies 2.39 eV higher.", "Some polarisation reaches 1 per μm at 4.70 eV, and at 4.89 eV all of them do, a spread of 0.19 eV. The first polarisation lies at 45° from c and the last at 6° from b, 90° apart.", "Up to 12 eV, the mean ε₂, smoothed by 0.1 eV, has peaks of 1.4 at 5.4 eV, 4.0 at 6.8 eV and 3.4 at 8.2 eV."]}, "run_times": {"this_property": ["HSE06 single point with band energies (26 atoms, 18 k-points, bands at 8 k-points, spin-polarised): 1.8 min on 16 vCPUs (Intel Xeon).", "r²SCAN+U single point with independent-particle optics (26 atoms, 96 k-points, 48-point k-mesh for the optics, 228 bands, k·p interpolation between the k-points, spin-polarised): 1.9 min on 16 vCPUs (Intel Xeon).", "r²SCAN+U single point with independent-particle optics (26 atoms, 96 k-points, 1 k-point for the optics, 66 empty bands, spin-polarised): 3.0 min on 16 vCPUs (Intel Xeon).", "Together these used 1.8 vCPU-hours."]}}